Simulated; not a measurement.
{"formula": "VMoAu", "space_group": "C2/m", "property": "plasma frequency and Fermi velocity", "method": {"name": "r²SCAN", "program": "The DFT code and BoltzTraP2 26.3.1", "known_error": "In our tests on 28 metals, its plasma frequencies missed the measured ones by 13% in the median and were mostly too high, most of all in the magnets Fe and FeSn, at 1.7 and 2.6 times the measured."}, "notes": ["BoltzTraP2 interpolated the bands from 6364 irreducible k-points. The sums over the Fermi surface are at 300 K, without spin–orbit coupling. The plasma frequency is Drude's, unscreened. All electrons are taken to have one mean free path λ, which isn't calculated. Correlations that make electrons heavier are left out.", "These are the figures of the magnetic order that is given, and can change much with that order.", "The remaining notes are on the crystal's structure and ground state.", "A non-collinear magnetic order, of which none was calculated, may be lower."], "caution": "The crystal's structure or ground state is in some doubt; see the notes after the results.", "values": {"plasma_frequency_eV": 3.95, "rms_fermi_velocity_1e5_m_per_s": 4.29, "resistivity_times_mean_free_path_1e-16_ohm_m2": 15.4, "lowest_plasma_frequency_eV": 2.5, "highest_plasma_frequency_eV": 4.8, "resistivity_times_mean_free_path_along_best_axis_1e-16_ohm_m2": 10.9, "resistivity_times_mean_free_path_along_worst_axis_1e-16_ohm_m2": 37.2}, "structure": {"cell": {"a": 4.449, "b": 3.187, "c": 13.39, "beta": 94.81}, "sites": [["V", "4i", 0.189, 0, 0.2592], ["Mo", "4i", 0.2711, 0, 0.5829], ["Au", "4i", 0.2845, 0, 0.906]], "relaxed_in": "r²SCAN", "starting_structure": "a calculated one from the Alexandria database"}, "ground_state": {"method": "r²SCAN", "program": "dft", "energy_above_hull_meV_per_atom": 109, "magnetic_order": "antiferromagnetic"}, "notes_on_the_results": {"notes": ["The plasma frequency is 4.80 eV along a, 4.18 along b and 2.50 normal to the ab plane, with a root mean square of 3.95. On their own k-mesh, these sums have 0.51 states per eV and atom at the Fermi level.", "The resistivity times λ is 10.9 × 10⁻¹⁶ Ω m² along a, 13.2 along b and 37.2 normal to the ab plane, with a harmonic mean of 15.4.", "The remaining notes are on the crystal's structure and ground state.", "Only some starts reach its moments, and DFT often gives such a metal moments that the real one lacks, so this one's may not be real."]}, "run_times": {"this_property": ["r²SCAN single point with band energies, 25 runs (12 atoms, 486 k-points, spin-polarised): from 33 s (bands at 124 k-points) to 94 s (bands at 530 k-points) on 16 vCPUs (AMD EPYC), summing to 28 min.", "BoltzTraP2, band interpolation and Boltzmann transport, 4 runs (12 atoms): from 6 s (20 bands, 124 irreducible k-points) to 26 s (20 bands, 2,248 irreducible k-points) on 4 vCPUs (Intel Xeon), summing to 48 s.", "BoltzTraP2, band interpolation and Boltzmann transport (12 atoms, 20 bands, 6,364 irreducible k-points): 2.9 min on 32 vCPUs (AMD EPYC).", "Together these used 8.9 vCPU-hours."]}}